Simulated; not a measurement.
{"formula": "Ti5Mo4Pd", "space_group": "P4/mmm", "property": "relaxed structure and formation energy", "method": {"name": "r²SCAN", "program": "dft", "known_error": "On alloys and other crystals with few anions or none in our tests, it missed measured formation enthalpies by 0.05 eV per atom and volumes by 1.5% on average. Its competing phases and elements may have used any of our builds. Put on one zero, their energies agreed within 0.13 meV per atom in nine of ten, but about one magnetic run in fifty ended in another state."}, "notes": ["A learned potential took the relaxation's first steps, and DFT finished it. No distortion of lower symmetry was looked for, except any that an order of spins or orbitals brings, so the crystal may be unstable against one.", "The hull is built from a list of measured and predicted phases of these elements, in the same method. Most of those were relaxed by a learned potential and then loosely by DFT, which in a few left the potential's cell as it was.", "In our tests the cohesive energies of 22 transition metals missed by 0.4 eV per atom on average, and a compound carries its elements' errors in proportion.", "The states at the Fermi level are averaged over about 0.1 eV.", "A label such as Ti1 counts that element's sites, in the structure's order.", "The formation energy is relative to ω-Ti (lower in r²SCAN than its usual form), bcc Mo and fcc Pd (ferromagnetic in r²SCAN, unlike the real metal; the moments lower that metal by about 10 meV per Pd atom).", "Our list of phases has no other structure of this formula, so none was compared."], "values": {"formation_energy_eV_per_atom": -0.173, "energy_above_hull_meV_per_atom": 70, "cohesive_energy_eV_per_atom": 5.18, "band_gap_eV": 0.0, "states_at_fermi_level_per_eV_per_atom": 1.28, "unenhanced_sommerfeld_coefficient_mJ_per_K2_per_mol_of_atoms": 3.01, "density_g_per_cm3": 7.73, "volume_Å3_per_atom": 15.67, "magnetic_order": "none", "dimensions_of_bonding": 3, "is_polar": false, "nearest_neighbours_Å": {"Ti–Mo": 2.68, "Ti–Pd": 2.77}, "neighbours": {"Ti1": "8 Mo at 2.72 Å and 6 Ti (4 at 3.16 and 2 at 3.17 Å)", "Ti2": "8 Mo (4 at 2.72 and 4 at 2.76 Å) and 6 Ti (1 at 3.04, 4 at 3.16 and 1 at 3.17 Å)", "Ti3": "4 Mo at 2.68 Å, 4 Pd at 2.77 Å and 6 Ti (1 at 3.04, 4 at 3.16 and 1 at 3.27 Å)", "Mo1": "8 Ti (4 at 2.72 and 4 at 2.76 Å) and 6 Mo (1 at 3.10, 4 at 3.16 and 1 at 3.18 Å)", "Mo2": "8 Ti (4 at 2.68 and 4 at 2.72 Å), 1 Pd at 3.12 Å and 5 Mo (4 at 3.16 and 1 at 3.18 Å)", "Pd": "8 Ti at 2.77 Å, 2 Mo at 3.12 Å and 4 Pd at 3.16 Å"}, "lowest_mixture_of_other_formulas": [{"formula": "Ti2MoPd", "space_group": "P4/mmm", "share_of_atoms": 0.4, "formation_energy_eV_per_atom": -0.43, "structure_is_from": "OQMD"}, {"formula": "Ti3Mo2", "space_group": "R-3m", "share_of_atoms": 0.375, "formation_energy_eV_per_atom": -0.101, "structure_is_by_analogy": true}, {"formula": "TiMo2", "space_group": "I4/mmm", "share_of_atoms": 0.225, "formation_energy_eV_per_atom": -0.147, "structure_is_from": "OQMD"}], "energy_above_that_mixture_meV_per_atom": 70}, "structure": {"cell": {"a": 3.16, "c": 15.698}, "sites": [["Ti", "1a", 0, 0, 0], ["Ti", "2g", 0, 0, 0.202], ["Ti", "2g", 0, 0, 0.396], ["Mo", "2h", 0.5, 0.5, 0.0986], ["Mo", "2h", 0.5, 0.5, 0.3011], ["Pd", "1d", 0.5, 0.5, 0.5]], "relaxed_in": "r²SCAN", "before_relaxation": {"source": "a calculated one from the Alexandria database", "space_group": "P4/mmm", "cell": {"a": 3.173, "c": 15.731}, "sites": [["Ti", "1a", 0, 0, 0], ["Ti", "2g", 0, 0, 0.2016], ["Ti", "2g", 0, 0, 0.3959], ["Mo", "2h", 0.5, 0.5, 0.0986], ["Mo", "2h", 0.5, 0.5, 0.3005], ["Pd", "1d", 0.5, 0.5, 0.5]]}}, "notes_on_the_results": {"notes": ["No lower state came from starting with parallel or opposed spins."]}, "run_times": {"relaxation_and_ground_state": ["The learned potential PET-MAD, first guess at the structure, which DFT may not use (10 atoms): 11 s on 4 vCPUs (AMD EPYC).", "r²SCAN single point, 15 runs (10 atoms): from 9 s (256 k-points, light settings) to 25 s (256 k-points, spin-polarised, light settings) on 4 vCPUs (AMD EPYC), summing to 4.3 min.", "r²SCAN single point, 5 runs (20 atoms, 128 k-points, spin-polarised, light settings): 11 to 19 s each on 16 vCPUs, summing to 74 s.", "r²SCAN relaxation, 2 runs (10 atoms, 5 steps): 11 s (288 k-points) and 12 s (576 k-points) on 16 vCPUs (AMD EPYC).", "r²SCAN single point with band energies (10 atoms, 324 k-points, bands at 162 k-points): 5 s on 16 vCPUs (AMD EPYC).", "Together these used 45 vCPU-minutes."]}}